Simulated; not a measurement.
{"formula": "Ca2Pd4BiSb3", "space_group": "P-4m2", "property": "optical response and colour of a metal", "method": {"name": "r²SCAN", "program": "dft", "known_error": "In our tests on 21 metals, its reflectance near 633 nm missed the measured one by 4 percentage points in the median, but by 19 to 28 in copper, TiN and AuAl₂, and in an earlier test by 38 in VN."}, "notes": ["The spectrum is that of independent particles, without local fields or spin–orbit coupling. The free electrons' damping isn't calculated, but taken as 0.1 eV. The transitions between bands are smeared by 0.1 eV, and their lifetimes, which would smooth peaks and dips, are left out.", "A reflectance is a flat surface's at normal incidence, and the colour is that of its mirror reflection in daylight. They and ε are means over polarisations. The film is free-standing and has that mean ε, and the sunlight is AM1.5G. The sphere is far smaller than the wavelength, and a value for a range is a mean over photon energy. The dip is the lowest clear local minimum from 390 to 750 nm, and its place is only rough.", "The lowest plasmon is taken as the first energy at which ε₁ rises through zero with an ε₂ under 2, or under 5 if that zero is sharp. The strongest peak of energy loss can lie far higher. Over 8 eV ε₁ often grazes zero, so the plasmon can be many eV wide, and another zero could have counted. Its energy hasn't been tested against measurement."], "structure": {"cell": {"a": 4.585, "c": 11.007}, "sites": [["Ca", "2g", 0, 0.5, 0.2282], ["Pd", "1a", 0, 0, 0], ["Pd", "1b", 0.5, 0.5, 0], ["Pd", "2g", 0, 0.5, 0.6394], ["Bi", "1c", 0.5, 0.5, 0.5], ["Sb", "1d", 0, 0, 0.5], ["Sb", "2g", 0, 0.5, 0.8732]], "relaxed_in": "r²SCAN", "starting_structure": "a calculated one from the Alexandria database"}, "values": {"unscreened_plasma_energy_of_free_electrons_eV": 4.07, "least_unscreened_plasma_energy_over_polarisations_eV": 3.76, "polarisation_of_plasmon_and_onset": "across c", "lowest_plasmon_eV": 13.03, "interband_onset_eV": null, "reflectance_percent": {"450 nm": 31, "550 nm": 45, "633 nm": 65, "650 nm": 66}, "permittivity_at_633_nm": {"ε1": -7.6, "ε2": 7.6}, "dip_in_reflectance": {"wavelength_nm": 480, "reflectance_percent": 28}, "interband_ε2": {"0.5 eV": 89, "0.75 eV": 50, "1 eV": 25, "1.25 eV": 26, "1.5 eV": 17, "2 eV": 6.8, "3 eV": 8.9, "5 eV": 7.2}, "plasmonic_quality_−ε1/ε2_at_633_nm": 1.0, "colour_CIELAB": {"L*": 74, "a*": 14, "b*": 20, "C*": 24}, "sunlight_absorbed_by_an_opaque_piece_percent": 39, "daylight_through_a_10_nm_film_percent": 55, "width_of_hyperbolic_range_eV": 0.0, "absorption_of_a_small_sphere_in_water_um2_per_um3": {"400 to 700 nm": 28, "700 to 1350 nm": 5.7}, "mean_interband_ε2_from_800_to_2500_nm": 37}, "ground_state": {"method": "r²SCAN", "program": "dft", "energy_above_hull_meV_per_atom": 44, "magnetic_order": "none"}, "notes_on_the_results": {"notes": ["The free electrons' plasma energy is 4.07 eV (4.2 across c and 3.8 along c). The plasmon is given for light polarised across c, where the crystal conducts best. That polarisation's ε₁ first rises through zero at 2.40 eV, but with an ε₂ of 5.2 that is too damped to count as a plasmon. The lowest zero that is sharp, or has little loss, is the plasmon at 13.03 eV.", "Up to 8 eV, the mean ε₂ of the transitions between bands has a local peak of 9.3 at 3.5 eV. For light polarised across c, the ε₂ of the transitions between bands is already over 1 at 0.3 eV, the lowest energy that is looked at, so no onset is given. A clear window, in which it stays under 1 just above the plasmon, is looked for only where the plasmon lies under 5 eV.", "At 633 nm, depending on the polarisation, it reflects 68% across c and 59% along c, a contrast of 9 points.", "Between 0.5 and 5 eV, a small sphere of it in water absorbs with its most prominent peak at 2.24 eV, where its cross-section for each volume is 44 μm² per μm³ and ε is −2.7 + 5.0i for the polarisation that absorbs most. By 5 eV that cross-section has risen further, to 65. The sphere's plasmon needs ε₁ near −3.5 and a small ε₂.", "From 5.67 eV to 6.64 eV, ε₁ is negative for one polarisation and positive for another, and that is the widest of several such stretches. But to count as hyperbolic it has to be larger in size than ε₂ in both, and no such range is 0.05 eV wide. Within that stretch it comes nearest at 6.10 eV, where ε is −1.1 + 5.0i across c and 1.1 + 4.9i along c."]}, "run_times": {"this_property": ["r²SCAN single point with independent-particle optics (10 atoms, 256 k-points, 128-point k-mesh for the optics, 173 bands, k·p interpolation between the k-points): 2.6 min on 4 vCPUs (AMD EPYC)."]}}